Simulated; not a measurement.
{"material": "ReO₃ on 4H-SiC(000-1)", "family": "contacts to silicon carbide", "design": {"semiconductor": "4H-SiC", "face": "(000-1)", "contact": "ReO3"}, "name": "ReO₃ on 4H-SiC(000-1)", "semiconductor": "4H-SiC", "semiconductor_face": "(000-1)", "contact": "ReO3", "contact_structure": "relaxed from COD 1010031", "contact_space_group": "Pm-3m", "spin": "none, so any magnetic order is left out", "terminating_element": null, "segregated_element": null, "method": "Periodic cells of alternating semiconductor and contact, each with two interfaces and its own orientation of the contact, which takes the strain. The learned potential PET-MAD chose each cell's endings and arrangement. Our DFT code then relaxed all but the semiconductor's middle in r²SCAN (PAW, 480 eV). A barrier joins r²SCAN's Fermi level to the bulk's HSE06 band edges through the electrostatic potential in that middle, with spin–orbit coupling in the valence edge. It is the named face's, and the interface energy is the mean of that face's and the opposite one's. The interface energy is against the bulk semiconductor and the strained contact, whose strain energy is the learned potential's, at the chemical potentials given, which are in the middle of any range that is left free, and against the pure element for any added atoms. That with no reservoir has each cell at the potentials that favour it least, of those that the two crystals allow. A relaxation has settled once its forces are under 0.12 eV/Å and the next step promises under 0.03 eV, or once they are under 0.35 eV/Å and two steps have gained under 0.03 eV.", "check_against_measurements": {"summary": "This method failed its comparison with measurements on such contacts. Against 8 published barriers of cleanly laid or reacted contacts on bare 6H-SiC, it was 0.39 eV off (root mean square), and 0.18 eV too high on average. Seven more, on oxygen-covered 3C-SiC, were 0.71 eV too low. Over all 15, the difference between two contacts was 0.51 eV off, which is worse than the 0.41 eV of predicting none, and had the right sign in only 12 of 23 pairs that differ by 0.2 eV or more. Most compounds, and interface energies, are unchecked. The calculated gaps are 0.11 to 0.14 eV under the measured ones in Hara's thesis (Kyoto University). So these values are this method's, and aren't known to be a real contact's.", "properties": {}}, "notes": ["on this polar face the barrier is rough, as the potential's slope in the semiconductor's middle is followed in a straight line to the face", "every interface is clean and at 0 K; the search lets the outer 3 to 4 Å of each crystal mix, which for a reactive metal can take up most or all of the contact, as that may be only 11 Å thick", "the search is short and can miss the lowest arrangement, and the barriers have no image lowering or band bending", "the k-mesh is shifted to leave out the zone's centre, so states at a band's very edge aren't sampled; a negative barrier means that the Fermi level lies in the band, and its size is rough", "VASP supplied the band edges' small steps from the k-mesh to the true extrema, and the spin–orbit shift", "the search could add or remove outer atoms, so the element that meets the contact needn't be the one that usually ends this face"], "caution": "Some of these results are doubtful; see the notes after them.", "electron_barrier_eV": 0.3, "hole_barrier_eV": 2.84, "hse06_band_gap_eV": 3.14, "interface_energy_J_per_m2": -5.21, "interface_energy_with_no_reservoir_J_per_m2": -1.28, "values_are": "means over the cells", "cells_without_a_result": 0, "barrier_standard_error_eV": 0.27, "barrier_standard_error_is": "from the 0.27 eV by which such a contact's cells usually scatter", "chemical_potentials_against_the_elements_eV": {"Si": -0.36, "C": -0.36, "Re": -3.53, "O": -1.18}, "cells": [{"contact_face": "(100)", "contact_strains_percent": [0.6, -3.2], "area_angstrom2": 41.0, "formula": "C40O33Re6Si47", "electron_barrier_eV": 0.3, "hole_barrier_eV": 2.84, "interface_energy_J_per_m2": -5.21, "rough_electron_barrier_at_the_opposite_face_eV": 1.35, "k_mesh": [6, 4, 1], "largest_force_eV_per_angstrom": 0.276, "relaxation_settled": true, "thickest_mixed_layer_angstrom": 1.9, "contact_atoms": 39, "contact_atoms_over_3.6_angstrom_from_the_semiconductors": 13, "structure_from_the_learned_potential": {"lattice_angstrom": [[4.614, 2.664, 0.0], [-6.152, 5.327, 0.0], [0.888, 1.053, 34.682]], "species": ["O", "O", "O", "Si", "O", "O", "O", "Si", "O", "O", "O", "Si", "Si", "Si", "Si", "C", "C", "C", "C", "C", "Si", "Si", "Si", "Si", "C", "C", "C", "C", "C", "Si", "Si", "Si", "Si", "Si", "Si", "C", "C", "C", "C", "C", "Si", "Si", "Si", "Si", "Si", "C", "C", "C", "C", "C", "Si", "Si", "Si", "Si", "Si", "C", "C", "C", "C", "C", "Si", "Si", "Si", "Si", "Si", "C", "C", "C", "C", "C", "Si", "Si", "Si", "Si", "Si", "C", "C", "C", "C", "C", "Si", "Si", "Si", "Si", "Si", "C", "C", "C", "C", "C", "Si", "Si", "Si", "O", "Si", "O", "O", "O", "O", "O", "Si", "O", "Si", "O", "O", "O", "O", "O", "Re", "Re", "Re", "O", "O", "O", "O", "O", "O", "O", "O", "O", "Re", "Re", "Re", "O", "O", "O"], "cartesian_positions_angstrom": [[-5.59, 5.218, -14.037], [-2.291, 3.76, -14.344], [1.826, 3.802, -14.371], [1.756, 5.161, -13.518], [0.136, 5.27, -13.13], [-2.022, 2.519, -12.086], [3.508, 2.483, -11.866], [-0.672, 5.625, -11.801], [0.798, 2.033, -11.744], [-4.926, 4.604, -11.586], [-2.245, 5.22, -11.609], [0.119, 0.664, -11.001], [2.203, 2.402, -10.838], [-3.536, 4.902, -10.633], [-1.707, 2.705, -10.478], [0.164, 5.006, -10.266], [3.18, 3.689, -9.805], [-4.357, 6.242, -9.771], [-3.346, 3.29, -9.765], [-0.314, 3.837, -9.731], [-4.568, 6.239, -7.957], [3.119, 3.585, -7.958], [-3.126, 3.49, -7.9], [0.004, 3.545, -7.911], [0.034, 1.776, -7.302], [1.547, 4.412, -7.272], [-1.574, 4.402, -7.271], [-4.6, 4.457, -7.272], [3.073, 1.815, -7.26], [-1.545, 6.212, -7.474], [0.005, 1.778, -5.384], [-4.593, 4.456, -5.327], [-3.092, 7.132, -5.328], [1.538, 4.428, -5.369], [-1.544, 4.408, -5.327], [1.537, 0.896, -4.735], [-3.081, 3.54, -4.732], [-1.538, 6.215, -4.76], [3.082, 3.565, -4.735], [0.003, 3.546, -4.74], [1.538, 0.888, -2.832], [-3.076, 3.552, -2.832], [-1.538, 6.215, -2.832], [3.076, 3.552, -2.832], [0.0, 3.552, -2.832], [-3.076, 5.327, -2.209], [-1.538, 2.664, -2.209], [0.0, 5.327, -2.209], [0.0, 0.0, -2.209], [1.538, 2.664, -2.209], [-3.076, 5.327, -0.315], [-1.538, 2.664, -0.315], [0.0, 5.327, -0.315], [0.0, 0.0, -0.315], [1.538, 2.664, -0.315], [1.538, 0.888, 0.315], [-3.076, 3.552, 0.315], [-1.538, 6.215, 0.315], [3.076, 3.552, 0.315], [0.0, 3.552, 0.315], [1.538, 0.888, 2.203], [-3.076, 3.552, 2.203], [-1.538, 6.215, 2.203], [3.076, 3.552, 2.203], [0.0, 3.552, 2.203], [0.0, 1.776, 2.826], [-4.614, 4.44, 2.826], [-3.076, 7.103, 2.826], [1.538, 4.44, 2.826], [-1.538, 4.44, 2.826], [0.0, 1.774, 4.72], [-4.619, 4.439, 4.726], [-3.082, 7.1, 4.727], [1.55, 4.442, 4.711], [-1.541, 4.441, 4.719], [1.536, 0.877, 5.401], [-3.09, 3.559, 5.334], [-1.547, 6.229, 5.376], [3.088, 3.533, 5.341], [0.012, 3.558, 5.309], [-0.073, 3.526, 7.182], [-3.027, 3.497, 7.22], [3.098, 3.62, 7.234], [-1.547, 6.236, 7.259], [-4.607, 6.193, 7.3], [-1.53, 2.664, 7.74], [1.544, 2.699, 7.804], [-0.022, 5.292, 7.822], [-3.025, 5.3, 7.925], [-0.029, 0.019, 8.017], [1.471, 2.896, 9.561], [-0.339, 5.402, 9.629], [-2.95, 4.854, 9.749], [-4.527, 4.356, 9.803], [0.088, 0.26, 9.956], [2.928, 3.459, 10.255], [0.725, 1.713, 10.315], [0.791, 4.273, 10.358], [-2.198, 3.528, 10.437], [-3.172, 5.869, 11.021], [-2.336, 2.112, 11.152], [-1.473, 7.63, 11.503], [-1.66, 6.034, 11.584], [2.456, 4.659, 12.674], [-1.191, 5.187, 12.81], [-2.922, 5.839, 14.774], [0.67, 4.879, 14.734], [-0.338, 1.316, 14.65], [1.438, 0.913, 14.957], [-1.106, 5.337, 14.794], [2.454, 4.443, 14.723], [1.894, 2.6, 14.346], [-0.526, 7.182, 14.466], [-1.645, 3.56, 14.906], [1.404, 0.934, 16.665], [-1.056, 5.598, 16.629], [2.43, 4.161, 16.558], [-2.979, 5.746, 18.504], [0.673, 4.873, 18.491], [-0.301, 1.319, 18.494], [1.437, 0.884, 18.969], [-1.136, 5.306, 18.461], [2.484, 4.433, 18.411], [1.983, 2.669, 18.764], [-0.645, 7.072, 18.854], [-1.633, 3.539, 18.089]]}, "structure_relaxed_in_r2scan": {"lattice_angstrom": [[4.614, 2.664, 0.0], [-6.152, 5.327, 0.0], [0.957, 1.064, 34.657]], "species": ["O", "O", "O", "Si", "O", "O", "O", "Si", "O", "O", "O", "Si", "Si", "Si", "Si", "C", "C", "C", "C", "C", "Si", "Si", "Si", "Si", "C", "C", "C", "C", "C", "Si", "Si", "Si", "Si", "Si", "Si", "C", "C", "C", "C", "C", "Si", "Si", "Si", "Si", "Si", "C", "C", "C", "C", "C", "Si", "Si", "Si", "Si", "Si", "C", "C", "C", "C", "C", "Si", "Si", "Si", "Si", "Si", "C", "C", "C", "C", "C", "Si", "Si", "Si", "Si", "Si", "C", "C", "C", "C", "C", "Si", "Si", "Si", "Si", "Si", "C", "C", "C", "C", "C", "Si", "Si", "Si", "O", "Si", "O", "O", "O", "O", "O", "Si", "O", "Si", "O", "O", "O", "O", "O", "Re", "Re", "Re", "O", "O", "O", "O", "O", "O", "O", "O", "O", "Re", "Re", "Re", "O", "O", "O"], "cartesian_positions_angstrom": [[-5.616, 5.2, -13.994], [-2.309, 3.747, -14.326], [1.797, 3.794, -14.346], [1.738, 5.152, -13.476], [0.129, 5.267, -13.09], [-2.038, 2.49, -12.065], [3.526, 2.508, -11.855], [-0.682, 5.639, -11.76], [0.826, 2.045, -11.714], [-4.913, 4.612, -11.561], [-2.25, 5.232, -11.592], [0.139, 0.669, -10.966], [2.231, 2.406, -10.815], [-3.524, 4.912, -10.586], [-1.71, 2.696, -10.456], [0.143, 5.02, -10.219], [3.186, 3.684, -9.774], [-4.376, 6.253, -9.75], [-3.336, 3.29, -9.729], [-0.296, 3.814, -9.724], [-4.568, 6.233, -7.925], [3.106, 3.572, -7.922], [-3.118, 3.503, -7.866], [-0.01, 3.54, -7.882], [0.027, 1.771, -7.266], [1.534, 4.411, -7.243], [-1.569, 4.416, -7.242], [-4.614, 4.449, -7.252], [3.074, 1.806, -7.232], [-1.555, 6.217, -7.76], [0.005, 1.777, -5.37], [-4.616, 4.442, -5.347], [-3.077, 7.12, -5.345], [1.536, 4.43, -5.36], [-1.55, 4.433, -5.342], [1.539, 0.889, -4.719], [-3.083, 3.544, -4.715], [-1.542, 6.217, -4.715], [3.078, 3.562, -4.712], [-0.002, 3.549, -4.719], [1.538, 0.888, -2.832], [-3.076, 3.552, -2.832], [-1.538, 6.215, -2.832], [3.076, 3.552, -2.832], [0.0, 3.552, -2.832], [-3.076, 5.327, -2.209], [-1.538, 2.664, -2.209], [0.0, 5.327, -2.209], [0.0, 0.0, -2.209], [1.538, 2.664, -2.209], [-3.076, 5.327, -0.315], [-1.538, 2.664, -0.315], [0.0, 5.327, -0.315], [0.0, 0.0, -0.315], [1.538, 2.664, -0.315], [1.538, 0.888, 0.315], [-3.076, 3.552, 0.315], [-1.538, 6.215, 0.315], [3.076, 3.552, 0.315], [0.0, 3.552, 0.315], [1.538, 0.888, 2.203], [-3.076, 3.552, 2.203], [-1.538, 6.215, 2.203], [3.076, 3.552, 2.203], [0.0, 3.552, 2.203], [0.0, 1.776, 2.826], [-4.614, 4.44, 2.826], [-3.076, 7.103, 2.826], [1.538, 4.44, 2.826], [-1.538, 4.44, 2.826], [0.004, 1.771, 4.718], [-4.618, 4.437, 4.719], [-3.084, 7.104, 4.724], [1.545, 4.44, 4.71], [-1.54, 4.447, 4.714], [1.537, 0.87, 5.408], [-3.087, 3.562, 5.339], [-1.551, 6.236, 5.376], [3.089, 3.536, 5.348], [0.009, 3.555, 5.308], [-0.08, 3.529, 7.17], [-3.024, 3.503, 7.225], [3.092, 3.626, 7.238], [-1.557, 6.234, 7.255], [-4.603, 6.199, 7.32], [-1.528, 2.669, 7.785], [1.536, 2.707, 7.81], [-0.021, 5.296, 7.788], [-3.035, 5.298, 7.95], [-0.026, 0.023, 8.04], [1.424, 2.93, 9.556], [-0.35, 5.402, 9.578], [-2.89, 4.848, 9.802], [-4.441, 4.258, 9.885], [0.006, 0.323, 9.949], [2.886, 3.461, 10.255], [0.679, 1.752, 10.311], [0.763, 4.309, 10.361], [-2.122, 3.523, 10.495], [-3.188, 5.88, 11.065], [-2.359, 2.118, 11.187], [-1.48, 7.678, 11.467], [-1.7, 6.105, 11.642], [2.431, 4.577, 12.681], [-1.052, 5.236, 12.739], [-2.905, 5.776, 14.666], [0.709, 4.871, 14.793], [-0.284, 1.329, 14.631], [1.475, 0.89, 14.973], [-1.069, 5.32, 14.802], [2.496, 4.434, 14.75], [1.962, 2.598, 14.479], [-0.533, 7.157, 14.541], [-1.598, 3.548, 14.88], [1.466, 0.906, 16.676], [-1.065, 5.559, 16.631], [2.495, 4.191, 16.584], [-2.952, 5.738, 18.532], [0.709, 4.875, 18.467], [-0.256, 1.317, 18.523], [1.473, 0.88, 18.987], [-1.106, 5.303, 18.466], [2.523, 4.428, 18.426], [2.009, 2.669, 18.783], [-0.607, 7.065, 18.866], [-1.592, 3.534, 18.112]]}}], "notes_on_the_results": {"notes": ["in its cell the two crystals have mixed, so the interface isn't abrupt: the barrier there is that of the mixed layer found, and not of the contact's own crystal and face, and the interface energy includes the heat of that reaction, as far as this thin cell and short search let it go", "the search could add or remove atoms at the chemical potentials given, as if from a reservoir, and the interface energy includes what that gained; had the two crystals been their only source, with pure elements left over, the same cells would give −1.28 J/m², or less if those elements reacted in turn"]}, "run_times": ["structure search with the learned potential PET-MAD, 2 runs (84 to 126 atoms): 316 to 531 s each on 16 vCPUs (AMD EPYC, Intel Xeon).", "r²SCAN relaxation in our DFT code (126 atoms): 332 s on 16 vCPUs (Intel Xeon).", "r²SCAN single point in our DFT code (126 atoms): 529 s on 16 vCPUs (Intel Xeon)."]}